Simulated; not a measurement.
{"formula": "LaYO2(O2)", "space_group": "Cm", "property": "quasiparticle band gap", "method": {"name": "G₀W₀ from r²SCAN, without phonons or spin–orbit coupling, but for the values that name the coupling", "program": "dft", "known_error": "In our tests on 25 oxides such as SnO₂, CaO and LaAlO₃, G₀W₀ from r²SCAN missed 12 measured band gaps by 0.4 eV on average, either way, and lay 0.3 above 13 edges of absorption."}, "notes": ["r²SCAN puts the empty f levels of La among the d levels and mixes the two, which GW on fixed orbitals can't undo. Where those states form the conduction bottom, the gap can come out too wide. In our tests on eleven such crystals, a start from HSE06 gave from 0.7 eV less to 0.5 more than one from r²SCAN, and 0.2 less in the median, where in other wide gaps it gives 0.2 to 0.5 more.", "The quasiparticles' weights and the gaps between the same states are interpolated between the mesh's points, where other states can leak into them, and so are only rough.", "For the gap with spin–orbit coupling, each band edge is moved as the coupling moves it in r²SCAN.", "Excitons absorb light below this gap: by some tens of meV in a covalent semiconductor, by up to several tenths of an eV in an oxide, and by 1 to 4 eV where molecular ions or separate groups, such as NO₂⁻ or VO₄³⁻, hold them.", "The DFT code gives the quasiparticle levels, and our own scripts extrapolate them in plane waves and k-points and interpolate them onto a denser mesh of k-points.", "Coordinates of k are in the reciprocal axes of the conventional cell."], "values": {"band_gap_eV": 6.15, "gap_type": "indirect, but nearly direct", "valence_top_at": "zone-boundary point k = (0.5, 0.5, −0.5)", "conduction_bottom_at": "near k = (1, 0.33, −0.5)", "least_direct_gap_eV": 6.28, "least_direct_gap_at": "near k = (1, 0.33, −0.5)", "numerical_error_eV": 0.15, "quasiparticle_weight_at_valence_top": 0.77, "quasiparticle_weight_at_conduction_bottom": 0.82, "gap_between_the_same_states_in_r²SCAN_eV": 4.26, "gap_between_the_same_states_with_bare_exchange_eV": 14.8, "band_gap_with_spin_orbit_eV": 6.15, "least_direct_gap_with_spin_orbit_eV": 6.27}, "structure": {"cell": {"a": 6.66, "b": 3.981, "c": 6.462, "beta": 98.01}, "sites": [["La", "2a", 0, 0, 0], ["Y", "2a", 0.398, 0, 0.4614], ["O", "2a", 0.0522, 0, 0.387], ["O", "2a", 0.3546, 0, 0.1062], ["O", "2a", 0.624, 0, 0.7869], ["O", "2a", 0.7826, 0, 0.6462]], "relaxed_in": "r²SCAN", "starting_structure": "a calculated one from the Alexandria database"}, "ground_state": {"method": "r²SCAN", "program": "dft", "energy_above_hull_meV_per_atom": 28, "band_gap_eV": 4.11, "magnetic_order": "none"}, "notes_on_the_results": {"notes": ["In r²SCAN the conduction-band bottom lies elsewhere, at a point near k = (0.16, 0, −0.35). G₀W₀ puts the band there 0.34 eV above its own bottom.", "On 72 k-points, with the screening and the empty bands cut off at 100 eV, G₀W₀'s gap is an unconverged 5.81 eV. Extrapolating the mesh, from 32 and 72 points, changes that by 0.00 eV. Extrapolating the basis, by runs with harder PAW files and cutoffs of up to 400 eV on a coarser mesh, and by a remainder that is fitted to higher cutoffs in small cells, changes it by +0.35 eV. An edge lies between the mesh's points, where the correction is interpolated. The numerical error is about ±0.15 eV, mostly from carrying the basis's effect from the coarser mesh to the edge states.", "Spin–orbit coupling changes r²SCAN's gap by under 0.02 eV."]}, "run_times": {"this_property": ["G₀W₀@r²SCAN quasiparticle energies with their ground state, 6 runs (6 atoms): from 4 s (4 k-points, 216 bands, 100 eV screening cutoff) to 43 s (4 k-points, 1,564 bands, 400 eV screening cutoff) on 4 vCPUs, summing to 1.8 min.", "r²SCAN single point with band energies, 2 runs (6 atoms, 108 k-points): 5 s (bands at 24 k-points) and 7 s (bands at 2 k-points) on 4 vCPUs.", "r²SCAN+SOC single point with band energies (6 atoms, 108 k-points, with a search for the band edges over many further k-points): 7 s on 16 vCPUs (Intel Xeon).", "Together these used 9.9 vCPU-minutes."]}}